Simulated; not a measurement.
{"formula": "KN3", "space_group": "I4/mcm", "property": "the electronic and static permittivities, Born charges and optical vibrations at Γ", "method": {"name": "the dielectric response, starting from the crystal as relaxed in LDA", "program": "our DFT code", "run_in": "LDA", "as_run": ["Our DFT code calculated the response to a field and the vibrations at Γ by perturbation theory in LDA, for the relaxed crystal."], "by_quantity": ["birefringence: LDA, of the electrons alone, at long wavelengths; in size", "refractive index: LDA, of the electrons alone, at long wavelengths"], "in_general": "Perturbation theory gives the electronic permittivity and, except in most magnets, the Born charges. Where it can't take the ground state's functional, another stands in. Harmonic vibrations give the ions' part. Against measurements, r²SCAN's electronic permittivity was typically 5% off (HSE06's 2%), at worst 31% high or 66% low, and the top frequency 3%. Across 120 crystals, r²SCAN's static permittivity was typically 4% off below 20, and 21% above. Our DFT code gives the electrons' response and force constants. A repeat uses VASP. Our own scripts take slopes where runs give only forces or Berry phases, impose symmetry and sum rules, find the modes, and apply Gonze and Lee's formulas."}, "notes": ["Our DFT code calculated the response to a field and the vibrations at Γ by perturbation theory in LDA, for the relaxed crystal."], "values": {"electronic_permittivity": 2.77, "static_permittivity": 5.2, "refractive_index": 1.663, "birefringence": 0.252, "lowest_optical_vibration_at_Γ_in_cm⁻¹": 113, "highest_vibration_at_Γ_without_the_longitudinal_shift_in_cm⁻¹": 2147, "highest_vibration_at_Γ_with_the_longitudinal_shift_in_cm⁻¹": 2204}, "structure": {"cell": {"a": 5.91, "c": 6.741}, "sites": [["K", "4a", 0, 0, 0.25], ["N", "4d", 0, 0.5, 0], ["N", "8h", 0.1403, 0.6403, 0]], "relaxed_in": "LDA", "starting_structure": "a measured one from the Crystallography Open Database"}, "notes_on_the_results": {"notes": ["Electronic permittivity ε∞, with the ions held: 3.04 in the plane of a and b and 2.22 along c, with a mean of 2.77. Well below the gap and above the vibrations, the mean gives a refractive index of 1.663, and the birefringence is 0.252, with the lower index for a field along c.", "Born charges in e, as means over directions: K +1.21, N1 +1.23 (principal values −0.06, +0.02 and +3.72), N2 −1.22 (principal values −2.44, −0.65 and −0.55).", "Static permittivity, with the ions free and the cell held: 5.59 in the plane of a and b and 4.35 along c, with a mean of 5.18. Of the 2.41 that the ions add to the mean, 1.07 comes from the vibration at 151 cm⁻¹ (kinetic energy 70% N and 30% K), 0.70 from that at 161 cm⁻¹ (52% K and 48% N) and 0.51 from that at 192 cm⁻¹ (78% N and 22% K). The polar vibrations' mean frequency, weighted by what each adds and taken over inverse squares, is 166 cm⁻¹.", "Optical vibrations at Γ, without the longitudinal shift, in cm⁻¹: 113 (×2), 114, 151* (×2), 156, 161*, 173 (×2), 186, 192* (×2), 238, 656*, 661* (×2), 664, 1371, 1375, 2147* (×2). Those marked * are infrared-active. The lowest one's kinetic energy is 76% K and 24% N, and the highest one's 100% N. With the field that a long polar wave brings, the highest frequency in any direction is 2204 cm⁻¹."]}, "run_times": {"this_calculation": ["Our DFT code, LDA DFPT Γ-point phonons, permittivity and Born charges with their ground state (8 atoms, 72 k-points, 288-point k-mesh for the field's response in a reduced basis): 90 s on 4 vCPUs (AMD EPYC)."]}}